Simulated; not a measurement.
{"formula": "Rh2PdPt", "space_group": "P4mm", "property": "optical response and colour of a metal", "method": {"name": "r²SCAN", "program": "dft", "known_error": "In our tests on 21 metals, its reflectance near 633 nm missed the measured one by 4 percentage points in the median, but by 19 to 28 in copper, TiN and AuAl₂, and in an earlier test by 38 in VN."}, "notes": ["The spectrum is that of independent particles, without local fields or spin–orbit coupling. The free electrons' damping isn't calculated, but taken as 0.1 eV. The transitions between bands are smeared by 0.1 eV, and their lifetimes, which would smooth peaks and dips, are left out.", "A reflectance is a flat surface's at normal incidence, and the colour is that of its mirror reflection in daylight. They and ε are means over polarisations. The film is free-standing and has that mean ε, and the sunlight is AM1.5G. The sphere is far smaller than the wavelength, and a value for a range is a mean over photon energy.", "The lowest plasmon is taken as the first energy at which ε₁ rises through zero with an ε₂ under 2, or under 5 if that zero is sharp. The strongest peak of energy loss can lie far higher. Over 8 eV ε₁ often grazes zero, so the plasmon can be many eV wide, and another zero could have counted. Its energy hasn't been tested against measurement."], "structure": {"cell": {"a": 2.728, "c": 7.745}, "sites": [["Rh", "1a", 0, 0, 0], ["Rh", "1b", 0.5, 0.5, 0.2314], ["Pd", "1a", 0, 0, 0.484], ["Pt", "1b", 0.5, 0.5, 0.7485]], "relaxed_in": "r²SCAN", "starting_structure": "a calculated one from the Alexandria database"}, "values": {"unscreened_plasma_energy_of_free_electrons_eV": 6.72, "least_unscreened_plasma_energy_over_polarisations_eV": 6.06, "polarisation_of_plasmon_and_onset": "across c", "lowest_plasmon_eV": 8.39, "interband_onset_eV": null, "reflectance_percent": {"450 nm": 76, "550 nm": 79, "633 nm": 80, "650 nm": 80}, "permittivity_at_633_nm": {"ε1": -31, "ε2": 28}, "interband_ε2": {"0.5 eV": 239, "0.75 eV": 140, "1 eV": 70, "1.25 eV": 45, "1.5 eV": 37, "2 eV": 26, "3 eV": 12, "5 eV": 4.0}, "plasmonic_quality_−ε1/ε2_at_633_nm": 1.1, "colour_CIELAB": {"L*": 91, "a*": 0, "b*": 2, "C*": 2}, "sunlight_absorbed_by_an_opaque_piece_percent": 18, "daylight_through_a_10_nm_film_percent": 13, "width_of_hyperbolic_range_eV": 0.0, "absorption_of_a_small_sphere_in_water_um2_per_um3": {"400 to 700 nm": 7.7, "700 to 1350 nm": 1.5}, "mean_interband_ε2_from_800_to_2500_nm": 92}, "ground_state": {"method": "r²SCAN", "program": "dft", "energy_above_hull_meV_per_atom": 25, "magnetic_order": "none", "kind_of_order_is_decided_in_this_method": false}, "notes_on_the_results": {"notes": ["The free electrons' plasma energy is 6.72 eV (7.0 across c and 6.1 along c). The plasmon is given for light polarised across c, where the crystal conducts best. With the transitions between bands, the lowest plasmon lies at 8.39 eV, where that polarisation's ε₁ rises through zero and ε₂, with the free electrons' part, is 1.9.", "For light polarised across c, the ε₂ of the transitions between bands is already over 1 at 0.3 eV, the lowest energy that is looked at, so no onset is given. A clear window, in which it stays under 1 just above the plasmon, is looked for only where the plasmon lies under 5 eV.", "The absorption of a small sphere of it in water has no strong, clear peak between 0.5 and 5 eV, but rises to 115 μm² per μm³ by 5 eV. The sphere's plasmon needs ε₁ near −3.5 and a small ε₂."]}, "run_times": {"this_property": ["r²SCAN single point with independent-particle optics (4 atoms, 968 k-points, 484-point k-mesh for the optics, 77 bands, k·p interpolation between the k-points): 62 s on 4 vCPUs (AMD EPYC)."]}}